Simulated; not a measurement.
{"formula": "SrAgGa6", "space_group": "P4/mmm", "property": "surface energy and work function", "of": {"face": "(0 0 1)", "terminations": ["Sr, with Ga at 1.25 Å beneath it as cut", "Ga, with 2 Ga at 1.31 Å beneath it as cut"]}, "method": {"name": "r²SCAN on a slab", "program": "dft", "known_error": "In our r²SCAN tests, work functions were 0.2 eV too low on average and up to 0.7 (37 faces of 16 crystals), and five elements' mean surface energies within 21% of measurement; compounds' are untested."}, "notes": ["The surface stress is rough: in our test on one face of a metal, it went from 0.8 to 1.9 N/m with the mesh and the thickness.", "The cut breaks 38.7 Sr–Ga (3.43 to 3.45 Å) and 4.8 Ga–Ga (2.49 Å) bonds per nm², for the two new faces together.", "The slab's two sides differ, so its energy and stress are their means, and any pair of numbers is in the order of the terminations.", "The slab is bare and stoichiometric. A learned potential (PET-OMat) chose its cut and starting positions, from which r²SCAN relaxed it, with its middle held. A reconstruction may have been missed, and no other thickness was tried."], "values": {"mean_surface_energy_J_per_m2": 0.97, "work_function_eV": [2.36, 4.0], "mean_tensile_surface_stress_averaged_over_directions_N_per_m": 0.5, "outer_atoms_move_out_from_slab_middle_A": [{"Sr": -0.24}, {"Ga": -0.27}]}, "structure": {"cell": {"a": 4.548, "c": 7.84}, "sites": [["Sr", "1a", 0, 0, 0], ["Ag", "1b", 0, 0, 0.5], ["Ga", "2h", 0.5, 0.5, 0.1591], ["Ga", "4i", 0, 0.5, 0.3268]], "relaxed_in": "r²SCAN", "starting_structure": "a calculated one from the Open Quantum Materials Database", "slab": {"atoms": 16, "thickness_A": 15.7, "surface_cell": {"a": 4.55, "b": 4.55, "gamma": 90.0}}}, "ground_state": {"method": "r²SCAN", "program": "dft", "energy_above_hull_meV_per_atom": 9, "magnetic_order": "none"}, "notes_on_the_results": {"notes": ["Another cut of this face gives 1.05 J/m²."]}, "run_times": {"this_property": ["The learned potential PET-OMat, first guess at the structure, which DFT may not use (8 atoms): 7 s on 4 vCPUs (AMD EPYC).", "The learned potential PET-OMat, screening and relaxations of candidate slabs, 3 runs (at most 112 atoms): from 78 s (1 face) to 6.5 min (12 faces) on 16 vCPUs (AMD EPYC), summing to 9.8 min.", "r²SCAN relaxation in a fixed cell, 5 runs (cell with vacuum, 5 steps): from 22 s (16 atoms, 64 k-points) to 1.9 min (48 atoms, 16 k-points) on 16 vCPUs, summing to 5.8 min.", "r²SCAN single point, 7 runs: from 31 s (16 atoms, 648 k-points) to 98 s (32 atoms, 72 k-points, cell with vacuum) on 16 vCPUs, summing to 5.6 min.", "r²SCAN single point, 3 runs (8 atoms): from 38 s (1,296 k-points) to 94 s (1,224 k-points) on 4 vCPUs (Intel Xeon), summing to 3.2 min.", "Together these used 5.9 vCPU-hours.", "These runs were for 5 cuts of its faces together."]}}